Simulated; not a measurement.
{"formula": "Na2AgU2Se6", "space_group": "C2/m", "property": "refractive index and optical absorption", "method": {"name": "r²SCAN+rVV10 by independent particles, moved to HSE06's gap, without excitons, local fields, phonons or spin–orbit coupling", "program": "dft", "known_error": "We have no test on magnets, and in our tests on 54 other crystals with direct gaps over 1.2 eV, it missed the refractive index measured below the gap by 3% on average."}, "notes": ["Spin–orbit coupling, which is left out, splits a partly filled f shell, and may change the gap and this spectrum markedly.", "The onsets share the error of HSE06's gap. We have no test on such magnets, and in our tests on four magnetic dioxides of actinides HSE06 missed the measured gap by 0.3 eV on average.", "The remaining notes are on the crystal's structure and ground state.", "A partly filled 5f shell has several states in r²SCAN, and a calculation can end in one that is up to 0.1 eV per atom above the lowest, with another gap and another ranking of the magnetic orders.", "The ground state's moments on uranium are the spins alone, without the orbital moments that spin–orbit coupling brings. The real moments on uranium, and their order, may be quite different, or they may vanish.", "r²SCAN puts the filled 5f levels of uranium too high and the empty ones too low, so the real gap may be much wider than r²SCAN's.", "r²SCAN+rVV10 can choose the wrong magnetic order, or give one to a crystal that really has none."], "caution": "Some of these results are doubtful; see the notes after them.", "structure": {"cell": {"a": 6.975, "b": 12.393, "c": 7.173, "beta": 107.87}, "sites": [["Na", "4g", 0, 0.1576, 0], ["Ag", "2c", 0, 0, 0.5], ["U", "4h", 0, 0.3359, 0.5], ["Se", "4i", 0.2716, 0, 0.27], ["Se", "8j", 0.2484, 0.1765, 0.732]], "relaxed_in": "r²SCAN+rVV10", "starting_structure": "a calculated one from the Alexandria database"}, "values": {"refractive_index_at_long_wavelengths": 3.29, "electronic_permittivity": 11.4, "refractive_index_at_589_nm": 2.76, "refractive_index_at_589_nm_by_polarisation": {"at 6° from c": 2.7, "along b": 2.79, "nearly perpendicular to the bc plane": 2.8}, "birefringence_at_long_wavelengths": 1.82, "birefringence_at_589_nm": 0.094, "abbe_number": null, "onset_of_direct_absorption_at_1_per_μm_eV": 0.52, "onset_above_band_gap_eV": 0.0, "onset_of_direct_absorption_at_10_per_μm_eV": 0.82, "direct_absorption_at_589_nm_per_μm": 8.1, "efficiency_of_an_ideal_solar_cell_0.5_μm_thick_by_direct_absorption_percent": 14.9}, "ground_state": {"method": "r²SCAN+rVV10", "program": "dft", "energy_above_hull_meV_per_atom": null, "magnetic_order": "antiferromagnetic", "kind_of_order_is_decided_in_this_method": false}, "notes_on_the_results": {"notes": ["Every transition is moved up by 0.35 eV, which makes the least direct gap 0.52 eV, as in HSE06. That is also its band gap.", "The transition across r²SCAN+rVV10's least direct gap is weak: its Kane energy 2|p|²/m is 0.21 eV, as a mean over polarisations. No transition at that point up to 3.0 eV higher has a mean Kane energy of 1 eV.", "Some polarisation reaches 1 per μm at 0.52 eV, and at 1.53 eV all of them do, a spread of 1.01 eV. The first polarisation lies along b and the last nearly perpendicular to the ab plane, 90° apart. In between, the strongest absorption falls back to 1.7 per μm, at 1.22 eV.", "Up to 8 eV, the mean ε₂, smoothed by 0.1 eV, has peaks of 9.3 at 0.7 eV, 4.6 at 1.6 eV, 6.5 at 4.9 eV and 6.1 at 7.5 eV.", "Light of 589 nm lies above the direct gap, so the index there is the real part of a complex one, which we haven't tested and which can change fast with the wavelength. The mean index rises by 0.3921 from 656 to 486 nm, for an Abbe number of 4.5, which doesn't count, since the crystal absorbs at or near those wavelengths.", "The mean indices, the absorption, its onsets and the efficiency are from n and k averaged over the three principal polarisations, whose permittivities are the eigenvalues of the complex tensor. The electronic permittivity is the mean of those eigenvalues in the static limit, and so needn't be the mean index squared. At 589 nm the three polarisations have indices of 2.71, 2.79 and 2.80, and coefficients 4πk/λ of 3.7, 11 and 9.8 per μm. The onsets that are given for single polarisations are for linear ones, which needn't be these. Where the polarisations differ much, a real film or powder can be far from their mean, depending on its grains' size and orientation.", "Sunlight (AM1.5G) offers 66.2 mA/cm² above the band gap of 0.52 eV, of which a film 500 nm thick on a mirror, with no reflection at its front, absorbs 62.7. With only the radiative loss of a perfect absorber with that gap, a film's efficiency would be 14.9%. That is as uncertain as the absorption near the edge.", "The shift exceeds the gap that it corrects, so the strength of the absorption near the edge is uncertain. Where that absorption is strong, the index is uncertain too, even at long wavelengths. In a magnet one shift for all transitions is crude, and those within an ion's own shell, which colour many such crystals, are missing. With uranium, spin–orbit coupling could lower the edge by anything from almost nothing to about 1.2 eV, and no value from this spectrum is corrected for that. If p, d or f levels of uranium form a band edge, spin–orbit coupling mixes them, which can brighten a weak or forbidden transition, though not one that parity forbids, and can shrink the spread between polarisations. r²SCAN+rVV10 misplaces the f levels of uranium, so the transitions from or to them are unreliable.", "The remaining notes are on the crystal's structure and ground state.", "The magnetic order is undecided, since the lowest states are too close to rank with confidence."]}, "run_times": {"this_property": ["HSE06 single point with band energies, 3 runs (22 atoms, 12 k-points, bands at 5 k-points, spin-polarised): 8.3 to 13 min each on 32 vCPUs (AMD EPYC), summing to 30 min.", "PBEsol+U single point, 2 runs (22 atoms, 9 k-points, spin-polarised): 23 to 72 s each on 4 vCPUs (AMD EPYC).", "PBEsol+U search for the lowest filling of the orbitals (22 atoms, 9 k-points, spin-polarised, light settings): 13 min on 4 vCPUs (AMD EPYC).", "r²SCAN+rVV10 single point with independent-particle optics, 2 runs (22 atoms, 96 k-points, spin-polarised): 3.0 min (1 k-point for the optics, 76 empty bands) and 71 min (154 empty bands, k·p interpolation between the k-points) on 16 vCPUs.", "Together these used 37 vCPU-hours."]}}